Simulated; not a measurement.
{"formula": "Cs3K2AgCl6", "space_group": "C2/m", "property": "refractive index and optical absorption", "method": {"name": "r²SCAN+rVV10 by independent particles, moved to HSE06's gap, without excitons, local fields, phonons or spin–orbit coupling", "program": "dft", "known_error": "In our tests on 54 crystals with direct gaps over 1.2 eV, it missed the refractive index measured below the gap by 3% on average, while Abbe numbers were about a quarter too high, and absorption near the edge was often only half the measured."}, "notes": ["The onsets rest on HSE06's gap, which is too narrow in such halides, and leave out excitons, which lower a real edge and so take back part of that error. In our tests on five, that gap lay from 1.5 eV under the measured edge of absorption to 0.3 above it.", "The remaining notes are on the crystal's structure and ground state.", "r²SCAN+rVV10 puts Cu's and Ag's filled d levels too high, so such a compound's gap is typically 1 to 2 eV too narrow, and can close."], "caution": "The crystal's structure or ground state is in some doubt; see the notes after the results.", "structure": {"cell": {"a": 7.8, "b": 13.383, "c": 8.009, "beta": 108.98}, "sites": [["Cs", "2a", 0, 0, 0], ["Cs", "4g", 0, 0.3264, 0], ["K", "4h", 0, 0.1646, 0.5], ["Ag", "2d", 0, 0.5, 0.5], ["Cl", "4i", 0.2575, 0, 0.7176], ["Cl", "8j", 0.2783, 0.1546, 0.2961]], "relaxed_in": "r²SCAN+rVV10", "starting_structure": "a calculated one from the Alexandria database"}, "values": {"refractive_index_at_long_wavelengths": 1.63, "electronic_permittivity": 2.67, "refractive_index_at_589_nm": 1.65, "birefringence_at_long_wavelengths": 0.005, "birefringence_at_589_nm": 0.005, "abbe_number": 46, "onset_of_direct_absorption_at_1_per_μm_eV": 5.87, "onset_above_band_gap_eV": 1.09, "onset_of_direct_absorption_at_10_per_μm_eV": 6.56, "direct_absorption_at_589_nm_per_μm": 0, "efficiency_of_an_ideal_solar_cell_0.5_μm_thick_by_direct_absorption_percent": 0.0}, "ground_state": {"method": "r²SCAN+rVV10", "program": "dft", "energy_above_hull_meV_per_atom": 67, "magnetic_order": "none"}, "notes_on_the_results": {"notes": ["Every transition is moved up by 1.06 eV, which makes the least direct gap 4.77 eV, as in HSE06. That is also its band gap.", "The transition across r²SCAN+rVV10's least direct gap, at Γ, is forbidden or nearly so: its Kane energy 2|p|²/m is under 0.01 eV. The first transition at that point whose mean Kane energy is 1 eV or more lies 1.21 eV higher.", "Direct absorption that is under 1 per μm, but can still matter in a thick piece, begins at the least direct gap of 4.77 eV.", "Some polarisation reaches 1 per μm at 5.73 eV, and at 5.97 eV all of them do, a spread of 0.25 eV. The first polarisation lies at 25° from c and the last at 42° from a, 89° apart.", "Up to 12 eV, the mean ε₂, smoothed by 0.1 eV, has peaks of 2.2 at 7.2 eV, 2.7 at 9.7 eV and 3.5 at 10.9 eV.", "The remaining notes are on the crystal's structure and ground state.", "The crystal's relaxation moved far from the starting structure."]}, "run_times": {"this_property": ["HSE06 single point with band energies (12 atoms, 18 k-points, bands at 4 k-points): 15 s on 16 vCPUs (Intel Xeon).", "r²SCAN+rVV10 single point with independent-particle optics (12 atoms, 45 k-points, 122 bands, k·p interpolation between the k-points): 82 s on 4 vCPUs (Intel Xeon).", "r²SCAN+rVV10 single point with independent-particle optics (12 atoms, 45 k-points, 1 k-point for the optics, 33 empty bands): 39 s on 4 vCPUs (Intel Xeon).", "Together these used 12 vCPU-minutes."]}}